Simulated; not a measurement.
{"formula": "Mn8O21", "space_group": "P-1", "property": "relaxed structure and formation energy", "method": {"name": "r²SCAN+U (U = 1.7 eV on Mn)", "program": "dft", "known_error": "On oxides and halides with a U in our tests, it missed measured formation enthalpies by 0.03 eV per atom and volumes by 1% on average. Its competing phases and elements may have used any of our builds. Put on one zero, their energies agreed within 0.13 meV per atom in nine of ten, but about one magnetic run in fifty ended in another state."}, "notes": ["DFT took every step of the relaxation. No distortion of lower symmetry was looked for, except any that an order of spins or orbitals brings, so the crystal may be unstable against one.", "The hull is built from a list of measured and predicted phases of these elements, in the same method. Most of those were relaxed by a learned potential and then loosely by DFT, which in a few left the potential's cell as it was.", "The energies of the metals with a U, and of O₂, F₂ and Cl₂, each have a shift that is fitted to measured formation enthalpies.", "A label such as Mn1 counts that element's sites, in the structure's order.", "The formation energy is relative to Mn's fitted energy and O₂'s fitted energy.", "Its gap is called direct or indirect in the zone of the magnetic cell, which is twice as large as the crystal's primitive cell and folds its bands.", "In our tests on oxides, the gap in r²SCAN with a U missed measured ones by 0.5 eV on average, and was about as often too wide as too narrow.", "r²SCAN+U can choose the wrong magnetic order, or give one to a crystal that really has none."], "caution": "Some of these results are doubtful; see the notes after them.", "values": {"formation_energy_eV_per_atom": -1.098, "energy_above_hull_meV_per_atom": 421, "band_gap_eV": 0.39, "gap_is_direct": false, "least_direct_gap_eV": 0.4, "density_g_per_cm3": 3.4, "volume_Å3_per_atom": 13.05, "magnetic_order": "antiferromagnetic", "kind_of_order_is_decided_in_this_method": true, "net_moment_μB_per_formula_unit": 0.0, "dimensions_of_bonding": 3, "is_polar": false, "nearest_neighbours_Å": {"Mn–O": 1.55}, "neighbours": {"Mn1": "4 O at 1.56 to 1.75 Å [MnO₄ tetrahedron, uneven bonds, angles 105 to 114°]", "Mn2 and Mn3": "4 O at 1.55 to 1.75 Å [MnO₄ tetrahedron, uneven bonds, angles 100 to 115°]", "Mn4": "6 O at 1.83 to 2.01 Å [MnO₆ octahedron, angles 77 to 97°]", "O1": "2 Mn at 1.72 Å (180° apart)", "O2, O3, O8 and O10": "2 Mn at 1.67 to 1.86 Å (127 to 149° apart)", "O4": "2 Mn at 1.63 and 2.01 Å (128° apart)", "O5, O6, O7 and O11": "1 Mn at 1.55 to 1.56 Å", "O9": "3 Mn (1 at 1.75, 1 at 1.97 and 1 at 2.01 Å)"}, "shortest_distances_of_other_pairs_Å": {"Mn–Mn": 3.12}, "lowest_mixture_of_other_formulas": [{"formula": "MnO2", "space_group": "P4_2/mnm", "share_of_atoms": 0.828, "formation_energy_eV_per_atom": -1.836, "structure_is_from": "the Materials Project"}, {"formula": "O2", "share_of_atoms": 0.172}], "energy_above_that_mixture_meV_per_atom": 421}, "structure": {"cell": {"a": 5.181, "b": 6.41, "c": 12.038, "alpha": 74.06, "beta": 86.98, "gamma": 79.98}, "sites": [["Mn", "2i", 0.2105, 0.6357, 0.7416], ["Mn", "2i", 0.1859, 0.7708, 0.3849], ["Mn", "2i", 0.226, 0.8005, 0.9623], ["Mn", "2i", 0.3176, 0.2186, 0.4393], ["O", "1a", 0, 0, 0], ["O", "2i", -0.0113, 0.2654, 0.377], ["O", "2i", 0.0748, 0.7807, 0.8403], ["O", "2i", 0.1267, 0.1628, 0.5921], ["O", "2i", 0.2418, 0.3808, 0.7921], ["O", "2i", 0.2588, 0.8215, 0.2551], ["O", "2i", 0.2465, 0.5765, 0.0574], ["O", "2i", 0.2894, 0.5051, 0.4498], ["O", "2i", 0.3693, 0.8987, 0.4565], ["O", "2i", 0.5024, 0.7317, 0.6981], ["O", "2i", 0.4918, 0.8815, 0.9231]], "relaxed_in": "r²SCAN+U (U = 1.7 eV on Mn)", "before_relaxation": {"source": "a guess, made by putting other elements into another crystal's structure, and relaxing or resizing it with learned potentials", "space_group": "P-1", "cell": {"a": 5.545, "b": 6.518, "c": 12.45, "alpha": 75.78, "beta": 84.22, "gamma": 79.38}, "sites": [["Mn", "2i", 0.1635, 0.6462, 0.7361], ["Mn", "2i", 0.1999, 0.7634, 0.4], ["Mn", "2i", 0.2275, 0.8164, 0.9557], ["Mn", "2i", 0.3387, 0.217, 0.4398], ["O", "1a", 0, 0, 0], ["O", "2i", 0.0772, 0.2492, 0.3407], ["O", "2i", 0.0882, 0.7338, 0.858], ["O", "2i", 0.091, 0.1723, 0.5587], ["O", "2i", 0.2151, 0.3948, 0.7623], ["O", "2i", 0.2373, 0.821, 0.2703], ["O", "2i", 0.2969, 0.6187, 0.0553], ["O", "2i", 0.3006, 0.5032, 0.4545], ["O", "2i", 0.3899, 0.8908, 0.4564], ["O", "2i", 0.4158, 0.7495, 0.6806], ["O", "2i", 0.4535, 0.9204, 0.8954]]}}, "notes_on_the_results": {"notes": ["The crystal's relaxation moved far from the starting structure.", "Through its 4 to 6 O, each Mn shares an edge with 0 to 1 Mn, and corners with 2 to 6 Mn (Mn–O–Mn 125 to 180°).", "Started from a learned potential's guess instead, DFT ends with 10 of the 29 atoms over 0.15 Å from the places that are given, by up to 0.42 Å for O, in a cell that is strained by up to 2%. That is 25 meV higher for all 29 atoms together, though on another k-mesh.", "Occupations of the d shells' natural orbitals, out of 1 for each spin, with U = 1.7 eV on Mn: Mn1, majority 0.96, 0.92, 0.55, 0.52, 0.51 and minority 0.41, 0.38, 0.37, 0.24, 0.23; Mn2, majority 0.96, 0.61, 0.53, 0.52, 0.46 and minority 0.46, 0.45, 0.41, 0.38, 0.33; Mn3, majority 0.95, 0.59, 0.54, 0.53, 0.47 and minority 0.47, 0.45, 0.41, 0.38, 0.34; Mn4, majority 0.98 × 3, 0.59, 0.54 and minority 0.27, 0.26, 0.13, 0.11 × 2.", "The electrons with a U may settle in several states, and this is the lowest that a search found in this cell."]}, "run_times": {"relaxation_and_ground_state": ["The learned potential PET-OMat, first guess at the structure, which DFT may not use (29 atoms): 20 s on 4 vCPUs (AMD EPYC).", "r²SCAN+U single point, 169 runs: from 12 s (29 atoms, 96 k-points, light settings) to 2.3 min (29 atoms, 80 k-points, spin-polarised, light settings) on 16 vCPUs (AMD EPYC), summing to 2.4 h.", "r²SCAN+U search for the lowest filling of the orbitals, 2 runs (29 atoms, spin-polarised, light settings): 11 min (6 k-points) and 15 min (9 k-points) on 4 vCPUs (AMD EPYC).", "r²SCAN+U search for the lowest filling of the orbitals, 2 runs (58 atoms, spin-polarised, light settings): 26 s (4 k-points) and 48 s (9 k-points) on 16 vCPUs (AMD EPYC).", "r²SCAN+U relaxation, 18 runs (spin-polarised): from 29 s (29 atoms, 50 k-points, 2 steps) to 4.2 min (58 atoms, 60 k-points, 13 steps) on 16 vCPUs (AMD EPYC), summing to 40 min.", "r²SCAN+U single point with band energies, 3 runs (58 atoms, 63 k-points, spin-polarised): from 70 s (bands at 15 k-points) to 3.5 min (bands at 117 k-points) on 16 vCPUs (AMD EPYC), summing to 6.5 min.", "Together these used 53 vCPU-hours."]}}